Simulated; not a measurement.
{"formula": "LaIrZn2", "space_group": "R3m", "property": "orbital make-up of the electronic states", "method": {"name": "r²SCAN, with Löwdin's projections of the states", "program": "our DFT code", "known_error": "In our tests on 61 crystals, our DFT code and VASP agreed within 0.05 eV on a centre and 1 point on a share nine times in ten, but another choice of orbitals often changes a share by 10 to 60% of itself, and typically moves a centre by 0.1 eV, or by 0.3 for an early metal's d and 0.7 for a metal's p."}, "notes": ["Our DFT code projects the states on free atoms' orbitals, made orthogonal by Löwdin's method, and our own script averages over energy, so counts and shares are approximate.", "A shell's centre is the mean energy of the middle 80% of its filled states, over all its element's atoms, and its marks are the means around their 10% and 90% points. Its count includes its share of the bonds, so a formally empty shell has one too.", "In our tests against measurement (in arXiv:1505.05245 and arXiv:2007.11150), r²SCAN put the d states of Zn and Cd 1.6 to 3.2 eV too high.", "Energies are from the Fermi level, and states are counted down to −12 eV, or −17 for La 5d and Zn 3d. A shell may have gaps between its marks, so its centre is a mean and needn't be a level. Weight in a distant band can pull a mark far out, and the centre too.", "Densities of states are of both spins, and are converged to about 5%, except beside narrow peaks and in dips. Those at the Fermi level are averaged over about 0.1 eV, so beside a steep edge they take in its tail.", "The d shell of La is wide enough to take in part of the neighbours' states, so its weight in the filled states and at the Fermi level can be too high.", "The f shell of La is empty in the free atom, so its count is mixed in from other states, and its weight in the filled states and at the Fermi level depends much on the projection.", "These states are calculated without spin–orbit coupling, which would split Ir 5d."], "caution": "Some of these results are doubtful; see the notes after them.", "structure": {"cell": {"a": 4.367, "c": 15.096}, "sites": [["La", "3a", 0, 0, 0], ["Ir", "3a", 0, 0, 0.199], ["Zn", "3a", 0, 0, 0.5241], ["Zn", "3a", 0, 0, 0.8021]], "relaxed_in": "r²SCAN", "starting_structure": "a calculated one from the Alexandria database"}, "values": {"filled_shells": {"La 5d": {"electrons_per_atom": 2.4, "centre_eV": -2.45, "lower_mark_eV": -5.9, "upper_mark_eV": -0.3}, "La 4f": {"electrons_per_atom": 0.2, "centre_eV": -1.71, "lower_mark_eV": -4.5, "upper_mark_eV": -0.2}, "Ir 5d": {"electrons_per_atom": 8.4, "centre_eV": -2.44, "lower_mark_eV": -4.5, "upper_mark_eV": -1.3}, "Zn 3d": {"electrons_per_atom": 9.9, "centre_eV": -7.44, "lower_mark_eV": -7.9, "upper_mark_eV": -7.0}}, "states_at_the_fermi_level_per_eV_per_atom": 0.62, "mean_states_per_eV_per_atom_in_ranges_from_the_fermi_level": {"−1.5 to 0 eV": 0.48, "−0.3 to 0 eV": 0.52, "0 to 0.3 eV": 0.67, "0 to 1.5 eV": 0.69}, "shares_at_the_fermi_level_percent": {"La 5d": 37, "Ir 5d": 16, "La 4f": 5, "Zn 3d": 1, "the rest": 40}, "states_at_the_fermi_level_per_eV_per_atom_of_its_element": {"La 5d": 0.93, "La 4f": 0.13, "Ir 5d": 0.4, "Zn 3d": 0.013}}, "ground_state": {"method": "r²SCAN", "program": "our DFT code", "energy_above_hull_meV_per_atom": 76, "magnetic_order": "none"}, "notes_on_the_results": {"notes": ["Within 1.5 eV of the Fermi level the density of states, per eV and atom and averaged over about 0.1 eV, is highest (1.26) at +1.00 eV. It stays above half of that from +0.78 to +1.23 eV. Within 1.5 eV of the Fermi level it is lowest (0.35) at −0.90 eV.", "The rest of the states lies in shells that aren't named, such as most elements' outer s, or in no orbital, as between the atoms. At the Fermi level it is so large that the named shells are a poor description. Most metals' empty p shells aren't projected on, so their neighbours' counts and shares take in part of that weight.", "The remaining notes are on the crystal's structure and ground state.", "The crystal lies 76 meV per atom above another structure of this formula, one from Alexandria in space group Pnma."]}, "run_times": {"this_property": ["Our DFT code, r²SCAN single point with density of states (4 atoms, 10×10×10 k-mesh, 18×18×18 k-mesh for the density of states): 99 s on 4 vCPUs (Intel Xeon)."]}}